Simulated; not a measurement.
{"formula": "ZnGa2Se4", "space_group": "P-42m", "property": "lattice thermal conductivity", "of": {"temperature_K": 600}, "method": {"name": "the phonons' Boltzmann equation with three-phonon, four-phonon and isotope scattering, and wave-like tunnelling between branches, on forces from r²SCAN", "program": "The DFT code, phono3py 4.13 and FourPhonon 1.3, with our own scripts for the force constants", "known_error": "In our test of r²SCAN near 300 K on 44 crystals that are bonded in three dimensions, it lay typically 13% above single crystals' measured values and 50% above polycrystals', and one in ten was off by a factor of 2."}, "notes": ["The crystal is taken as perfectly ordered, and any mixing of its elements on one kind of site, as in a solid solution, would usually lower the conductivity, and greatly if their masses differ widely.", "The conductivity is a mean over directions, for the perfect lattice as it is at 0 K, whether or not that survives to this temperature.", "The force constants were fitted to the forces in 148 randomly displaced supercells, with Born charges found by perturbation theory with r²SCAN.", "The strongest bonds set the cubic forces' share, which says little of a loosely held atom.", "The carriers' medians are weighted by the heat that each mode carries, and that of the free path needn't be the product of the other two. These medians follow whichever modes still carry the heat, so more scattering can raise them.", "Branches are counted from the lowest at each wavevector.", "The phonons' mesh has 1,859 wavevectors, and a listed mode's share of the heat is that of all its equivalent wavevectors together. The modes nearest Γ also stand for the longer waves that the mesh misses, so their shares, and those of the lowest frequencies, depend on the mesh. The four-phonon rates are sampled at random, so the lifetime and share of a mode that is scattered mostly that way can be far off.", "Tunnelling between branches is in the conductivity, and is left out of the shares of the heat and of the medians.", "Wavevectors q are in the reciprocal axes of the conventional cell.", "The remaining notes are on the crystal's structure and ground state.", "The gap in r²SCAN is typically 20 to 30% too narrow, by our tests."], "caution": "The crystal's structure or ground state is in some doubt; see the notes after the results.", "values": {"conductivity_W_per_m_K": 4.7, "conductivity_by_axis_W_per_m_K": {"a": 5.1, "b": 5.1, "c": 3.8}, "isotopically_pure_conductivity_W_per_m_K": 4.8, "conductivity_in_100_nm_grains_W_per_m_K": 3.1, "conductivity_by_axis_within_one_100_nm_grain_W_per_m_K": {"a": 3.5, "b": 3.5, "c": 2.4}, "frequency_below_which_heat_is_carried_in_100_nm_grains_cm-1": {"50%": 54, "90%": 106}, "percent_of_heat_by_the_lowest_three_branches_in_100_nm_grains": 74, "lattice_thermal_diffusivity_mm2_per_s": 2.8, "isochoric_heat_capacity_MJ_per_m3_K": 1.7, "heat_carriers": {"median_free_path_nm": 39, "median_speed_km_per_s": 2.1, "median_lifetime_ps": 17, "percent_of_heat_capacity_that_carries_half_the_heat": 1.8}, "frequency_below_which_heat_is_carried_cm-1": {"50%": 48, "90%": 93}, "percent_of_heat_by_frequency_cm-1": {"0 to 20": 15, "20 to 40": 23, "40 to 60": 33, "60 to 80": 13, "80 to 100": 7, "100 to 120": 2, "120 to 140": 1, "over 140": 4}, "percent_of_heat_by_branch": {"1": 31, "2": 25, "3": 26, "4": 2, "5": 2, "6": 3, "7 to 21": 12}, "modes_that_carry_the_most_heat": [{"branch": 3, "at": "q = (1/13, 0, 0)", "equivalent_wavevectors": 4, "frequency_cm-1": 18, "speed_km_per_s": 3.8, "lifetime_ps": 120, "percent_of_heat": 3.6}, {"branch": 3, "at": "q = (1/13, 0, 1/11)", "equivalent_wavevectors": 8, "frequency_cm-1": 29, "speed_km_per_s": 3.9, "lifetime_ps": 35, "percent_of_heat": 2.0}, {"branch": 1, "at": "q = (1/13, 0, 1/11)", "equivalent_wavevectors": 8, "frequency_cm-1": 14, "speed_km_per_s": 1.9, "lifetime_ps": 140, "percent_of_heat": 1.9}, {"branch": 3, "at": "q = (0, 0, 1/11)", "equivalent_wavevectors": 2, "frequency_cm-1": 20, "speed_km_per_s": 3.6, "lifetime_ps": 120, "percent_of_heat": 1.8}, {"branch": 2, "at": "q = (1/13, 0, 0)", "equivalent_wavevectors": 4, "frequency_cm-1": 14, "speed_km_per_s": 3.0, "lifetime_ps": 100, "percent_of_heat": 1.8}, {"branch": 1, "at": "q = (1/13, 0, 0)", "equivalent_wavevectors": 4, "frequency_cm-1": 12, "speed_km_per_s": 2.6, "lifetime_ps": 110, "percent_of_heat": 1.5}, {"branch": 3, "at": "q = (2/13, 1/13, 1/11)", "equivalent_wavevectors": 16, "frequency_cm-1": 50, "speed_km_per_s": 3.9, "lifetime_ps": 16, "percent_of_heat": 1.4}, {"branch": 1, "at": "q = (2/13, 1/13, 0)", "equivalent_wavevectors": 8, "frequency_cm-1": 22, "speed_km_per_s": 2.9, "lifetime_ps": 49, "percent_of_heat": 1.2}], "heat_capacity_weighted_anharmonic_linewidth_percent_of_frequency": 1.6, "cubic_forces_at_classical_thermal_displacements_percent_of_harmonic": 25, "four_phonon_percent_of_heat_carrying_phonons_scattering": 16, "tunnelling_percent_of_conductivity": 3}, "structure": {"cell": {"a": 5.463, "c": 5.635}, "sites": [["Zn", "1a", 0, 0, 0], ["Ga", "2f", 0.5, 0, 0.5], ["Se", "4n", 0.2659, 0.2659, 0.2394]], "relaxed_in": "r²SCAN", "starting_structure": "a calculated one from the Alexandria database"}, "ground_state": {"method": "r²SCAN", "program": "dft", "energy_above_hull_meV_per_atom": 9, "magnetic_order": "none"}, "notes_on_the_results": {"notes": ["The conductivity would be 21% higher without four-phonon scattering, and 2% lower in the relaxation-time approximation.", "Our own correction for the longest sound waves, which phono3py's mesh samples poorly, gives 8% of the conductivity.", "The grains' walls are taken to scatter every phonon. The conductivity in grains includes 0.12 W/(m K) of tunnelling, which was calculated again with the walls' scattering added to the modes' widths. The values by axis within one grain include tunnelling.", "By the fitted force constants, the lowest optical mode at Γ is 78 cm⁻¹, moving the atoms mostly perpendicular to c, with 44% of its kinetic energy on Se, 32% on Zn and 24% on Ga; and the lowest mode of the waves that double the cell, at A, is 44 cm⁻¹, moving the atoms mostly perpendicular to c, with 56% of its kinetic energy on Se and 44% on Ga. A mode can be low because its atoms are heavy, so these shares needn't show which atom is held most loosely.", "A separate calculation of its harmonic spectrum, by frozen waves, found no imaginary mode at its own wavevectors.", "The remaining notes are on the crystal's structure and ground state.", "The crystal lies 9 meV per atom above another structure of this formula, one from the Materials Project in space group I-4."]}, "run_times": {"this_property": ["Drawing of randomly displaced supercells: 2 s on 4 vCPUs (AMD EPYC).", "r²SCAN single point, 42 runs: from 8 s (28 atoms, 18 k-points) to 25 s (35 atoms, 12 k-points) on 16 vCPUs, summing to 8.2 min.", "r²SCAN single point, 110 runs: from 9 s (21 atoms, 9 k-points) to 36 s (35 atoms, 9 k-points) on 4 vCPUs (AMD EPYC), summing to 41 min.", "r²SCAN DFPT permittivity and Born charges with their ground state (7 atoms, 5×5×5 k-mesh, further k-points of its own for the field's response): 19 s on 16 vCPUs (AMD EPYC).", "phono3py and FourPhonon, phonon Boltzmann transport with three-phonon scattering and randomly sampled four-phonon processes, after a fit of force constants to given forces (7 atoms, 1,859 three-phonon q-points): 4.3 min on 16 vCPUs (AMD EPYC).", "Together these used 6.1 vCPU-hours."]}}